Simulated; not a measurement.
{"formula": "CaScInCl6", "space_group": "P-31c", "property": "relaxed structure and formation energy", "method": {"name": "r²SCAN+rVV10", "program": "dft"}, "notes": ["A learned potential took the relaxation's first steps, and DFT finished it. No distortion of lower symmetry was looked for, except any that an order of spins or orbitals brings, so the crystal may be unstable against one.", "The hull is built from a list of measured and predicted phases of these elements, in the same method. Most of those were relaxed by a learned potential and then loosely by DFT, which in a few left the potential's cell as it was.", "In our tests the cohesive energies of 22 transition metals missed by 0.4 eV per atom on average, and a compound carries its elements' errors in proportion.", "Through its 6 Cl, Ca shares edges with 3 Sc, and corners with 6 In. Through its 6 Cl, Sc shares edges with 3 Ca, and corners with 6 In. Through its 6 Cl, In shares corners with 6 Ca and 6 Sc.", "Our list of phases has no other structure of this formula, so none was compared.", "The gap of a halide in r²SCAN+rVV10 is typically 25 to 35% too narrow, by our tests."], "structure": {"cell": {"a": 6.859, "c": 12.925}, "sites": [["Ca", "2c", "1/3", "2/3", 0.25], ["Sc", "2d", "2/3", "1/3", 0.25], ["In", "2b", 0, 0, 0], ["Cl", "12i", 0.0247, 0.3863, 0.6371]], "relaxed_in": "r²SCAN+rVV10", "before_relaxation": {"source": "a calculated one from the Alexandria database", "space_group": "P-31c", "cell": {"a": 6.928, "c": 13.64}, "sites": [["Ca", "2c", "1/3", "2/3", 0.25], ["Sc", "2d", "2/3", "1/3", 0.25], ["In", "2b", 0, 0, 0], ["Cl", "12i", 0.0258, 0.3841, 0.643]]}}, "values": {"formation_energy_eV_per_atom": -2.257, "energy_above_hull_meV_per_atom": 21, "cohesive_energy_eV_per_atom": 4.14, "band_gap_eV": 2.67, "gap_is_direct": false, "least_direct_gap_eV": 2.8, "density_g_per_cm3": 2.6, "volume_Å3_per_atom": 29.26, "magnetic_order": "none", "dimensions_of_bonding": 3, "is_polar": false, "nearest_neighbours_Å": {"Sc–Cl": 2.5, "Ca–Cl": 2.72, "In–Cl": 3.12}, "neighbours": {"Ca": "6 Cl at 2.72 Å [CaCl₆ octahedron, angles 77 to 96°]", "Sc": "6 Cl at 2.50 Å [ScCl₆ octahedron, angles 86 to 96°]", "In": "6 Cl at 3.12 Å [InCl₆ octahedron]", "Cl": "1 Sc at 2.50 Å, 1 Ca at 2.72 Å and 1 In at 3.12 Å"}, "shortest_distances_of_other_pairs_Å": {"Ca–Sc": 3.96}, "lowest_mixture_of_other_formulas": [{"formula": "ScIn3Cl6", "space_group": "C2/c", "share_of_atoms": 0.37, "formation_energy_eV_per_atom": -1.614, "structure_is_by_analogy": true}, {"formula": "CaCl2", "space_group": "Pbca", "share_of_atoms": 0.333, "formation_energy_eV_per_atom": -2.808, "structure_is_by_analogy": true}, {"formula": "ScCl3", "space_group": "R-3", "share_of_atoms": 0.296, "formation_energy_eV_per_atom": -2.51, "structure_is_from": "the Materials Project"}], "energy_above_that_mixture_meV_per_atom": 21}, "notes_on_the_results": {"notes": ["The formation energy is relative to fcc Ca, hcp Sc (ferromagnetic in r²SCAN+rVV10, unlike the real metal; the moments lower that metal by about 40 meV per Sc atom), fcc In and Cl₂ molecules.", "The CaCl₂ in the mixture lies 10 meV per atom below a measured form, which is in space group Pnnm (COD 1011280).", "No moments survive from a start with parallel spins.", "The band gap is indirect, from Γ to M. The least direct gap lies at Γ."], "on_the_method": {"known_error": "On compounds with a large volume per atom in our tests, it missed measured formation enthalpies by 0.06 eV per atom and volumes by 1.7% on average. Its competing phases and elements may have used any of our builds. Put on one zero, their energies agreed within 0.13 meV per atom in nine of ten, but about one magnetic run in fifty ended in another state."}}, "run_times": {"relaxation_and_ground_state": ["The learned potential PET-MAD, first guess at the structure, which DFT may not use (18 atoms): 10 s on 4 vCPUs (AMD EPYC).", "r²SCAN+rVV10 single point (18 atoms, 32 k-points, spin-polarised): 32 s on 4 vCPUs (Intel Xeon).", "r²SCAN+rVV10 relaxation, 2 runs (18 atoms): 10 s (75 k-points, 2 steps) and 19 s (32 k-points, 7 steps) on 16 vCPUs (Intel Xeon).", "r²SCAN+rVV10 single point with band energies (18 atoms, 32 k-points, bands at 25 k-points): 9 s on 16 vCPUs (Intel Xeon).", "r²SCAN+rVV10 single point with band energies (18 atoms, 32 k-points, bands at 9 k-points): 25 s on 4 vCPUs (Intel Xeon).", "Together these used 15 vCPU-minutes."]}}